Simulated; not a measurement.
{"formula": "ScHf2Ir4Zn", "space_group": "R-3m", "property": "plasma frequency and Fermi velocity", "method": {"name": "r²SCAN", "program": "The DFT code and BoltzTraP2 26.3.1", "known_error": "In our tests on 28 metals, its plasma frequencies missed the measured ones by 13% in the median and were mostly too high, most of all in the magnets Fe and FeSn, at 1.7 and 2.6 times the measured."}, "notes": ["BoltzTraP2 interpolated the bands from 1248 irreducible k-points. The sums over the Fermi surface are at 300 K, without spin–orbit coupling. The plasma frequency is Drude's, unscreened. All electrons are taken to have one mean free path λ, which isn't calculated. Correlations that make electrons heavier are left out.", "These are the figures of the magnetic order that is given, and can change much with that order."], "caution": "The crystal's structure or ground state is in some doubt; see the notes after the results.", "structure": {"cell": {"a": 4.511, "c": 22.159}, "sites": [["Sc", "3a", 0, 0, 0], ["Hf", "6c", 0, 0, 0.2459], ["Ir", "6c", 0, 0, 0.1236], ["Ir", "6c", 0, 0, 0.3743], ["Zn", "3b", 0, 0, 0.5]], "relaxed_in": "r²SCAN", "starting_structure": "a calculated one from the Alexandria database"}, "values": {"plasma_frequency_eV": 4.21, "rms_fermi_velocity_1e5_m_per_s": 5.24, "resistivity_times_mean_free_path_1e-16_ohm_m2": 15.5, "lowest_plasma_frequency_eV": 4.18, "highest_plasma_frequency_eV": 4.26, "resistivity_times_mean_free_path_along_best_axis_1e-16_ohm_m2": 14.9, "resistivity_times_mean_free_path_along_worst_axis_1e-16_ohm_m2": 15.8, "spin_polarisation_of_current_percent": 78}, "ground_state": {"method": "r²SCAN", "program": "dft", "energy_above_hull_meV_per_atom": 28, "magnetic_order": "ferromagnetic", "kind_of_order_is_decided_in_this_method": false}, "notes_on_the_results": {"notes": ["The plasma frequency is 4.18 eV in the ab plane and 4.26 along c, with a root mean square of 4.21.", "The resistivity times λ is 15.8 × 10⁻¹⁶ Ω m² in the ab plane and 14.9 along c, with a harmonic mean of 15.5.", "The mean plasma frequency is 3.96 eV for the majority spin and 1.41 eV for the minority spin, which add in squares. In these sums the two spins have 0.33 and 0.07 states per eV and atom, with root-mean-square velocities of 5.45 and 4.14 × 10⁵ m/s. With one relaxation time, the current's spin polarisation is 78%, in favour of the majority spin.", "The remaining notes are on the crystal's structure and ground state.", "The magnetic order is undecided, since the lowest states are too close to rank with confidence. DFT often gives a metal weak moments that the real one lacks, so this one's may not be real.", "Spin–orbit coupling takes the ground state's density of states at the Fermi level from 0.44 to 0.56 per eV per atom."]}, "run_times": {"this_property": ["r²SCAN single point with band energies, 8 runs (8 atoms, 864 k-points, spin-polarised): from 14 s (bands at 58 k-points) to 37 s (bands at 320 k-points) on 16 vCPUs (AMD EPYC), summing to 3.7 min.", "BoltzTraP2, band interpolation and Boltzmann transport, 4 runs (8 atoms, 11 bands): from 10 s (58 irreducible k-points) to 17 s (1,248 irreducible k-points) on 4 vCPUs (AMD EPYC), summing to 51 s.", "Together these used 63 vCPU-minutes."]}}